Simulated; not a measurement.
{"formula": "Tl4ICl3", "space_group": "Cmmm", "property": "orbital make-up of the electronic states", "method": {"name": "r²SCAN+rVV10, with Löwdin's projections of the states", "program": "our DFT code", "known_error": "In our tests on 61 crystals, our DFT code and VASP agreed within 0.05 eV on a centre and 1 point on a share nine times in ten, but another choice of orbitals often changes a share by 10 to 60% of itself, and typically moves a centre by 0.1 eV, or by 0.3 for an early metal's d and 0.7 for a metal's p."}, "notes": ["Our DFT code projects the states on free atoms' orbitals, made orthogonal by Löwdin's method, and our own script averages over energy, so counts and shares are approximate.", "A shell's centre is the mean energy of the middle 80% of its filled states, over all its element's atoms, and its marks are the means around their 10% and 90% points. Its count includes its share of the bonds, so a formally empty shell has one too.", "Energies are from the valence-band top, and states are counted down to −17 eV. A shell may have gaps between its marks, so its centre is a mean and needn't be a level. Weight in a distant band can pull a mark far out, and the centre too.", "The shares of the highest filled and the lowest empty state are means over any states that are degenerate with them. Those within 0.3 eV can differ, since a flatter band nearby can outweigh that state.", "The rest of the states lies in shells that aren't named, such as most elements' outer s, or in no orbital, as between the atoms.", "These states are calculated without spin–orbit coupling, which would split I 5p and Tl 6p.", "The remaining notes are on the crystal's structure and ground state.", "Without spin–orbit coupling, the gap in r²SCAN+rVV10 of a halide of Tl or Pb is typically about 10% too narrow.", "With spin–orbit coupling a gap in r²SCAN+rVV10 is usually too narrow, so it needn't be nearer the real one than the gap without."], "structure": {"cell": {"a": 9.13, "b": 13.045, "c": 4.651}, "sites": [["Tl", "4g", 0.229, 0, 0], ["Tl", "4j", 0, 0.2402, 0.5], ["I", "2c", 0.5, 0, 0.5], ["Cl", "2d", 0, 0, 0.5], ["Cl", "4e", 0.25, 0.25, 0]], "relaxed_in": "r²SCAN+rVV10", "starting_structure": "a calculated one from the Alexandria database"}, "values": {"filled_shells": {"Tl 6s": {"electrons_per_atom": 1.9, "centre_eV": -3.96, "lower_mark_eV": -5.3, "upper_mark_eV": -0.8}, "Tl 6p": {"electrons_per_atom": 0.8, "centre_eV": null, "lower_mark_eV": null, "upper_mark_eV": -1.4}, "I 5p": {"electrons_per_atom": 5.2, "centre_eV": -1.78, "lower_mark_eV": -4.1, "upper_mark_eV": -0.7}, "Cl 3p": {"electrons_per_atom": 5.4, "centre_eV": -2.44, "lower_mark_eV": -4.2, "upper_mark_eV": -1.2}}, "shares_within_0.3_eV_of_the_valence_band_top_percent": {"Tl 6s": 36, "I 5p": 31, "Cl 3p": 30, "Tl 6p": 3, "the rest": 1}, "shares_within_0.3_eV_of_the_conduction_band_bottom_percent": {"Tl 6p": 83, "Cl 3p": 2, "Tl 6s": 1, "the rest": 14}, "shares_of_the_highest_filled_state_percent": {"Tl 6s": 38, "I 5p": 34, "Cl 3p": 27, "Tl 6p": 1, "the rest": 1}, "shares_of_the_lowest_empty_state_percent": {"Tl 6p": 86, "the rest": 14}}, "ground_state": {"method": "r²SCAN+rVV10", "program": "our DFT code", "energy_above_hull_meV_per_atom": 50, "magnetic_order": "none"}, "notes_on_the_results": {"notes": ["Part of Tl 6p lies far down, among the s bands, which pull its lower mark down to −14.2 eV, and can pull its centre too, which comes out at −4.44 eV, so neither is given as a value."]}, "run_times": {"this_property": ["Our DFT code, r²SCAN+rVV10 single point with density of states (8 atoms, 96 k-points, 768-point k-mesh for the density of states): 29 s on 16 vCPUs (Intel Xeon)."]}}